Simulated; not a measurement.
{"material": "amorphous SiO₂/largely crystalline HfO₂ with an oxide layer of 75% Dy and 25% Lu", "family": "dipole layers between amorphous silica and largely crystalline hafnia", "design": {"dopant": "Dy", "codopant": "Lu", "share": 25}, "added_cations_1e14_per_cm2": {"Dy": 5.44, "Lu": 1.81}, "method": "Learned potentials made this structure. NEP89 quenched the two films, and PET-MAD relaxed them, and then, with every mass set to 25 u, melted the middle of the stack at 5000 K, held it at 3200 K for 4.5 ps, cooled it to 1400 K in 9 ps and then to 100 K, and relaxed it. r²SCAN in our DFT code at 500 eV (PAW, Γ point, dipole correction) then relaxed it for up to 12 steps, towards 0.12 eV/Å. Atoms tagged 0 stayed where the potentials put them, and those tagged 2 moved as one body. The undoped stacks' and crystalline oxides' values were calculated beforehand in our DFT code, with the same PAW files. A threshold shift is the vacuum step of a blank, which is the same stack with a layer of HfO₂, less this stack's. The learned potential is poor for open 4f shells, so it melted Y in place of Dy, and only the DFT relaxation tells the two apart. There Dy is trivalent, with its 4f electrons held in the core, so their levels are left out of the gap.", "check_against_measurements": "This method missed its check: for six elements, differences between mean shifts were 0.32 V off, where 0.25 was allowed and predicting no change gives 0.44. That supports a large change's direction, and not its size. The other quantities are unchecked. Measured with Dy alone, in other stacks: about −0.25 V from a 1 nm cap, of which an unknown share reached the interface (Van Elshocht et al., Journal of Vacuum Science and Technology B 27, 209, 2009). No measured shift was compared for Lu.", "limits": "There is no silicon channel, gate metal or fixed charge, and the layer was put at the interface by hand. The potentials have no explicit long-range electrostatics. PET-MAD's energies favour large dipoles more than r²SCAN's do, so it probably exaggerates differences between layers. The slab's free faces can set its gap. The melt's height is fixed by an assumed volume for each oxide, which the added thickness mostly repeats.", "note": "This is one small glass. Its step scatters from glass to glass by 0.6 to 1.2 V, depending on the layer, so only the mean of many is a prediction. A state's shares are as our DFT code divides it among the atoms, and another division would give other shares.", "caution": "Some of these results are doubtful; see the notes after them.", "zero_of_the_shifts": "The blank only adds HfO₂ to HfO₂, which should shift nothing, yet its vacuum step lies 0.26 ± 0.05 V from that of the stack with no layer, for an unknown cause. So the zero of these shifts is unsure by about that much, and those from the blank were mostly more negative than the measured ones.", "threshold_shift_of_all_cells_V": {"mean": -0.38, "standard_error": 0.07, "cells": 128, "mean_from_the_stack_with_no_layer": -0.116}, "r2SCAN": {"vacuum_step_hafnia_less_silica_eV": -1.656, "slab_gap_eV": 3.933, "highest_filled_state_shares": {"O": 0.94, "Si": 0.03, "Hf": 0.01, "Dy": 0.01, "Lu": 0.01}, "lowest_empty_state_shares": {"O": 0.39, "Si": 0.0, "Hf": 0.6, "Dy": 0.0, "Lu": 0.0}, "threshold_shift_V": 0.131, "largest_force_left_eV_per_angstrom": 0.132, "dopants": {"Dy": {"effective_coordination_number": 5.1, "oxygen_bond_angstrom": 2.262, "share_of_its_oxygens_on_Si": 0.46, "share_of_its_oxygens_on_Hf": 0.54}, "Lu": {"effective_coordination_number": 5.63, "oxygen_bond_angstrom": 2.236, "share_of_its_oxygens_on_Si": 0.5, "share_of_its_oxygens_on_Hf": 0.42}}, "Si_O_Si_bridges": 42, "oxygens_on_one_Si": 12, "O_O_bonds": 0}, "structure_from_the_learned_potentials": {"cell_angstrom": [10.5, 10.5, 29.0], "elements": "O Si Si O O O Si O O O O Si O Si Si O Si Si O O O Si Si O O O O O O O O O Si O O O Si Si O O O Si O O O O Si O Si O Si O O O O Si O O Si Si O O Si Si O O Si O Si O O O Hf O O Hf O O Hf O O O Hf Hf Hf O O Hf O O Hf O O Hf O O O Hf O O O O O O Hf Hf O O O O O O O O O O O Hf Hf O O O O O O Hf Hf O O Hf O O Hf Hf Hf O O O O Hf O Hf Hf Hf O Dy Dy Lu O O Dy Dy Dy O Dy Lu O O O O O O O O", "tags": "11011110011110101111101110110111100101000000001100000110011111001001000012212211222112212211122211111112211121121222122111212212221122222111122111111111111111111111", "positions_angstrom": [[1.467, 2.533, 9.649], [1.971, 8.26, 9.33], [0.545, 3.571, 8.795], [0.409, 2.862, 12.092], [10.389, 4.517, 9.92], [7.742, 2.57, 16.369], [5.441, 2.222, 11.73], [4.433, 6.752, 5.208], [5.133, 9.379, 5.704], [9.367, 9.714, 10.87], [4.77, 5.41, 9.437], [9.675, 5.674, 10.829], [9.315, 2.603, 14.202], [8.955, 9.348, 6.844], [6.05, 0.022, 13.894], [5.259, 4.156, 5.264], [0.354, 9.458, 11.531], [8.627, 1.616, 15.338], [1.163, 0.418, 11.409], [5.338, 1.743, 10.149], [8.504, 5.141, 11.858], [8.358, 6.497, 8.098], [4.143, 8.963, 11.049], [4.134, 3.12, 11.986], [3.668, 9.419, 12.55], [4.256, 7.725, 7.645], [8.931, 6.573, 9.628], [0.666, 9.026, 13.06], [6.817, 6.023, 8.022], [7.328, 0.77, 14.713], [6.281, 8.975, 13.709], [2.975, 6.084, 13.459], [5.858, 0.375, 9.451], [9.848, 2.943, 7.82], [9.446, 10.3, 8.058], [4.34, 7.388, 11.302], [4.066, 5.213, 5.642], [0.594, 1.841, 10.865], [5.896, 3.523, 7.674], [5.955, 1.586, 5.749], [10.474, 4.151, 5.531], [6.244, 3.152, 6.128], [1.408, 8.662, 7.881], [2.59, 8.597, 5.641], [10.284, 9.016, 5.919], [8.441, 7.936, 7.418], [6.995, 4.61, 11.681], [9.69, 1.578, 10.104], [6.064, 0.06, 6.362], [7.864, 3.404, 5.942], [1.165, 8.214, 6.348], [2.559, 4.74, 5.194], [1.379, 4.453, 7.697], [7.452, 0.43, 9.474], [1.642, 2.159, 14.271], [1.242, 4.994, 6.146], [0.971, 6.608, 6.177], [2.532, 6.687, 9.28], [0.338, 2.995, 13.707], [9.007, 0.2, 9.601], [5.473, 9.623, 10.394], [6.937, 4.34, 10.038], [9.262, 3.897, 6.606], [3.867, 6.323, 8.435], [3.11, 9.272, 9.82], [5.434, 0.229, 7.862], [4.122, 8.143, 6.047], [0.873, 8.356, 10.466], [6.134, 4.733, 8.735], [9.126, 5.378, 7.248], [7.634, 10.082, 6.205], [3.843, 5.244, 7.241], [3.275, 2.115, 18.634], [5.497, 7.593, 21.989], [5.496, 10.316, 21.796], [0.129, 1.97, 17.816], [8.996, 7.593, 21.988], [7.248, 5.107, 23.75], [0.114, 7.504, 18.037], [7.257, 6.325, 20.079], [8.999, 10.316, 21.796], [0.246, 2.666, 23.8], [8.996, 3.814, 23.377], [8.891, 5.036, 19.713], [7.383, 2.435, 18.578], [3.746, 5.107, 23.751], [8.995, 2.342, 21.988], [3.593, 7.739, 17.124], [3.746, 7.915, 23.803], [7.246, 2.665, 23.806], [8.98, 10.059, 19.672], [7.178, 9.079, 19.77], [0.207, 0.88, 20.13], [8.998, 9.063, 23.379], [0.247, 7.915, 23.802], [0.247, 10.358, 23.753], [4.701, 3.972, 15.184], [2.265, 5.1, 19.488], [7.538, 5.682, 15.656], [4.795, 6.938, 15.619], [4.951, 8.962, 18.174], [5.422, 6.325, 18.013], [3.642, 0.592, 20.055], [0.246, 5.108, 23.751], [1.997, 3.813, 23.377], [5.765, 5.286, 16.228], [3.815, 6.236, 20.195], [6.009, 3.878, 17.78], [7.246, 10.356, 23.753], [3.958, 3.728, 19.649], [9.903, 0.977, 16.072], [8.998, 5.067, 21.793], [0.087, 8.789, 19.931], [1.997, 10.316, 21.796], [5.497, 5.067, 21.794], [5.497, 2.342, 21.99], [7.176, 1.064, 20.178], [5.497, 3.814, 23.377], [7.246, 6.478, 22.277], [9.249, 3.508, 18.483], [7.214, 3.811, 20.032], [1.598, 3.21, 19.0], [1.997, 2.342, 21.988], [9.104, 8.789, 17.922], [3.747, 2.666, 23.803], [3.746, 1.227, 22.279], [5.52, 5.026, 19.611], [7.247, 7.915, 23.804], [1.996, 5.067, 21.794], [1.997, 9.063, 23.378], [1.764, 0.718, 18.111], [2.001, 8.442, 18.325], [0.246, 6.477, 22.276], [5.498, 9.064, 23.379], [0.245, 1.227, 22.278], [1.996, 7.594, 21.986], [3.746, 10.357, 23.754], [2.764, 8.663, 15.52], [0.552, 4.552, 14.223], [1.69, 9.97, 19.71], [5.523, 1.32, 18.207], [7.246, 1.228, 22.279], [3.746, 6.478, 22.276], [5.56, 10.299, 19.589], [0.232, 6.3, 11.846], [3.727, 5.206, 11.627], [9.5, 4.91, 16.135], [2.453, 3.834, 15.47], [6.768, 3.086, 12.177], [3.38, 2.376, 16.721], [2.539, 10.331, 14.169], [0.988, 6.839, 13.796], [5.444, 2.083, 16.012], [2.61, 5.886, 17.66], [7.176, 7.66, 18.194], [4.874, 7.451, 13.5], [0.219, 6.785, 16.124], [8.947, 6.166, 18.052], [8.835, 1.006, 18.324], [4.724, 0.403, 14.828], [0.618, 3.454, 16.586], [5.853, 5.562, 12.343], [0.356, 5.988, 19.831], [5.738, 0.863, 12.553]]}, "structure_after_r2SCAN": {"cell_angstrom": [10.5, 10.5, 29.0], "elements": "O Si Si O O O Si O O O O Si O Si Si O Si Si O O O Si Si O O O O O O O O O Si O O O Si Si O O O Si O O O O Si O Si O Si O O O O Si O O Si Si O O Si Si O O Si O Si O O O Hf O O Hf O O Hf O O O Hf Hf Hf O O Hf O O Hf O O Hf O O O Hf O O O O O O Hf Hf O O O O O O O O O O O Hf Hf O O O O O O Hf Hf O O Hf O O Hf Hf Hf O O O O Hf O Hf Hf Hf O Dy Dy Lu O O Dy Dy Dy O Dy Lu O O O O O O O O", "tags": "11011110011110101111101110110111100101000000001100000110011111001001000012212211222112212211122211111112211121121222122111212212221122222111122111111111111111111111", "positions_angstrom": [[1.501, 2.479, 9.532], [1.959, 8.21, 9.306], [0.545, 3.571, 8.795], [0.554, 2.771, 11.947], [10.438, 4.51, 9.945], [7.769, 2.239, 16.06], [5.329, 2.185, 11.68], [4.433, 6.752, 5.208], [5.133, 9.379, 5.704], [9.377, 9.67, 10.848], [4.767, 5.38, 9.416], [9.641, 5.63, 10.842], [9.37, 2.458, 13.99], [8.955, 9.348, 6.844], [6.051, -0.241, 13.64], [5.259, 4.156, 5.264], [0.371, 9.395, 11.476], [8.656, 1.327, 14.996], [1.22, 0.308, 11.25], [5.306, 1.708, 10.112], [8.474, 5.009, 11.835], [8.358, 6.497, 8.098], [4.142, 8.895, 10.947], [4.026, 3.091, 11.852], [3.651, 9.274, 12.454], [4.256, 7.725, 7.645], [8.907, 6.529, 9.641], [0.71, 9.006, 13.011], [6.817, 6.023, 8.022], [7.386, 0.508, 14.333], [6.391, 8.781, 13.226], [3.004, 6.043, 13.251], [5.863, 0.355, 9.433], [9.848, 2.943, 7.82], [9.446, 10.3, 8.058], [4.348, 7.311, 11.089], [4.066, 5.213, 5.642], [0.673, 1.738, 10.734], [5.896, 3.523, 7.674], [5.955, 1.586, 5.749], [10.474, 4.151, 5.531], [6.244, 3.152, 6.128], [1.408, 8.662, 7.881], [2.59, 8.597, 5.641], [10.284, 9.016, 5.919], [8.441, 7.936, 7.418], [6.96, 4.502, 11.629], [9.713, 1.543, 10.077], [6.064, 0.06, 6.362], [7.864, 3.404, 5.942], [1.165, 8.214, 6.348], [2.559, 4.74, 5.194], [1.379, 4.453, 7.697], [7.453, 0.421, 9.502], [1.651, 1.85, 14.13], [1.242, 4.994, 6.146], [0.971, 6.608, 6.177], [2.5, 6.633, 9.242], [0.447, 2.766, 13.545], [9.006, 0.175, 9.596], [5.473, 9.599, 10.362], [6.94, 4.253, 10.001], [9.262, 3.897, 6.606], [3.867, 6.323, 8.435], [3.096, 9.242, 9.752], [5.434, 0.229, 7.862], [4.122, 8.143, 6.047], [0.874, 8.252, 10.453], [6.134, 4.733, 8.735], [9.126, 5.378, 7.248], [7.634, 10.082, 6.205], [3.843, 5.244, 7.241], [3.244, 1.567, 18.238], [5.406, 7.049, 21.573], [5.404, 9.772, 21.38], [0.056, 1.493, 17.487], [8.905, 7.048, 21.572], [7.157, 4.562, 23.334], [0.006, 6.997, 17.751], [7.16, 5.827, 19.656], [8.908, 9.772, 21.38], [0.154, 2.122, 23.384], [8.905, 3.27, 22.961], [8.8, 4.524, 19.326], [7.327, 1.948, 18.21], [3.654, 4.563, 23.335], [8.903, 1.798, 21.572], [3.526, 7.276, 16.802], [3.654, 7.371, 23.387], [7.155, 2.121, 23.39], [8.874, 9.56, 19.243], [7.08, 8.568, 19.323], [0.121, 0.368, 19.701], [8.906, 8.519, 22.963], [0.156, 7.371, 23.386], [0.156, 9.813, 23.337], [4.588, 3.636, 14.861], [2.184, 4.534, 19.095], [7.455, 5.378, 15.341], [4.844, 6.675, 15.324], [4.821, 8.503, 17.807], [5.29, 5.875, 17.656], [3.562, 0.061, 19.669], [0.154, 4.563, 23.335], [1.906, 3.269, 22.961], [5.683, 4.931, 15.85], [3.7, 5.708, 19.778], [5.954, 3.445, 17.368], [7.155, 9.812, 23.337], [3.895, 3.204, 19.235], [9.912, 0.607, 15.675], [8.907, 4.522, 21.377], [-0.011, 8.296, 19.54], [1.906, 9.771, 21.38], [5.406, 4.523, 21.378], [5.406, 1.798, 21.574], [7.125, 0.541, 19.773], [5.406, 3.269, 22.962], [7.155, 5.934, 21.861], [9.223, 2.884, 18.366], [7.095, 3.316, 19.648], [1.566, 2.642, 18.651], [1.906, 1.797, 21.572], [9.016, 8.28, 17.537], [3.655, 2.122, 23.387], [3.655, 0.682, 21.863], [5.43, 4.525, 19.196], [7.156, 7.37, 23.388], [1.904, 4.522, 21.378], [1.906, 8.518, 22.962], [1.711, 0.184, 17.694], [1.941, 7.836, 18.038], [0.154, 5.933, 21.86], [5.406, 8.519, 22.963], [0.154, 0.683, 21.862], [1.905, 7.049, 21.57], [3.655, 9.813, 23.338], [2.614, 8.24, 15.275], [0.702, 4.307, 14.073], [1.614, 9.458, 19.302], [5.452, 0.862, 17.827], [7.154, 0.683, 21.863], [3.655, 5.934, 21.86], [5.486, 9.806, 19.184], [0.138, 6.281, 11.894], [3.572, 5.125, 11.447], [9.445, 4.542, 15.616], [2.393, 3.633, 15.454], [6.679, 2.996, 12.158], [3.342, 1.912, 16.344], [2.539, 10.121, 14.109], [1.087, 6.836, 13.754], [5.426, 1.774, 15.653], [2.594, 5.22, 17.181], [7.111, 7.143, 17.75], [4.938, 7.266, 13.238], [0.181, 6.408, 15.827], [8.886, 5.625, 17.649], [8.736, 0.477, 17.872], [4.829, -0.135, 14.765], [0.448, 3.109, 16.388], [5.789, 5.455, 12.226], [0.281, 5.468, 19.451], [5.48, 0.856, 12.582]]}, "notes_on_the_results": {"known_limit": "Where our DFT code holds a lanthanide's 4f shell in the core, it uses pslibrary's PAW files with an added f projector. That projector was set by agreement with VASP, so a repeat in VASP isn't wholly independent. "}, "run_times": ["melt and quench of 2 cells with the learned potential PET-MAD, 64 runs (164 atoms): 1,991 to 6,834 s each on 4 vCPUs (AMD EPYC, Intel Xeon).", "r²SCAN relaxation in our DFT code, 128 runs (164 atoms): 151 to 884 s each on 16 vCPUs (AMD EPYC, Intel Xeon).", "HSE06 single point in our DFT code, 4 runs (164 atoms): 485 to 964 s each on 16 vCPUs (AMD EPYC, Intel Xeon)."]}